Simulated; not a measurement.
{"material": "amorphous Al₀.₆Zr₀.₄O₁.₇ on InAlAs₂", "family": "amorphous insulators on silicon, germanium and other cubic channels", "design": {"channel": "InAlAs2", "host": "Al", "guest": "Zr", "share": 0.4, "nitrogen": 0}, "what": "one periodic stack of amorphous Al₀.₆Zr₀.₄O₁.₇ and InAlAs₂(001), with two interfaces", "formula": "Al58In24Zr23As40O109", "method": "A stack is periodic, with two abrupt interfaces on InAlAs₂(001), and has no native oxide, interlayer, hydrogen or fixed charge. Both of the channel's faces end in Al and In. The insulator has just enough extra anions to take the electrons of the faces' cut bonds. The channel is an unstrained, ordered cell of eight atoms, and not a random alloy. The insulator was melted and quenched between the faces by the learned potential PET-MAD, with every mass set to 25 u, under restraints that keep the channel whole, its back bonds free of anions, the anions apart and the film unpolarised. Then r²SCAN relaxed it for up to about eight steps at one k-point, with the channel's inner planes held, and lined up the two sides by the potentials at their atoms. The insulator's edges are medians over 6 cells of the glass alone, which PET-MAD quenched and r²SCAN relaxed. They are from PBE0 with 1/ε∞ of exact exchange, in one snapshot of PET-MAD's zero-point and 300 K vibrations. The channel's edges are HSE06's at r²SCAN's lattice, with the valence edge raised as spin–orbit coupling raises r²SCAN's. The code is our DFT code, but for the channel's lattice and spin–orbit shift and the glass's ε∞, which are VASP's.", "check_against_measurements": {"summary": "This method failed its check, against internal photoemission from one group on 12 channels and photoemission from seven groups on silicon. Between channels, a change in the insulator's conduction edge over the channel's valence edge was 0.68 eV off (root mean square), where 0.5 was allowed and predicting no change gives 0.70. A change of insulator was 0.69 eV off for electrons, against 0.64, and 0.87 for holes, against 0.92. Without silica, both were about twice as far off as predicting no change. Against internal photoemission, the conduction edges of insulators other than silica lay 0.5 eV too low on silicon, on average, and 0.5 eV too high on germanium. Barriers for holes were 0.7 eV too high on average, and Al₂O₃'s and HfO₂'s on silicon 0.9 to 2.3 eV too high. Nine of the alloy channels weren't compared, SiGe among them. The channel's gap, which the barrier for electrons subtracts, is unchecked, as are the density, the permittivity and the bonds.", "properties": {}}, "caveats": ["The potential feels no long-range field, and it sets where the ions near the interface end up, and so the interface's dipole. Melting eight pairs again in r²SCAN moved their mean barriers by up to 0.7 eV, and the standard errors leave that out.", "A stack has a gap if r²SCAN gives it over 0.3 eV at its one k-point. The others are averaged in, and the mean is unsound if they are the majority.", "By our own rule, a cell is partly crystallised if its cations' strongest Bragg peak is over half a perfect crystal's. Glassy ones have 0.15 to 0.4 of it, and some lie between.", "The hybrid's gaps of these glasses can miss those of real films by about 2 eV either way. Silica's is 9.9 eV against a measured 8.9 (Afanas'ev and Stesmans, 2000)."], "against_photoemission": "This very pair wasn't compared. In the check's Al₂O₃ on InAlAs₂, the insulator's conduction edge over the channel's valence edge is 0.50 eV below one group's measured value, and the barrier for holes is 1.56 eV above what follows from that group's gap of the insulator. This design may miss by another amount.", "this_stack": {"electron_barrier_ev": 2.29, "hole_barrier_ev": 2.986, "r2scan_gap_at_one_k_point_ev": 1.729}, "mean_of_all_stacks": {"electron_barrier_ev": 1.869, "hole_barrier_ev": 3.407, "percent_with_a_gap": 100.0}, "partly_crystallised": false, "strongest_bragg_peak_of_the_cations": 0.17, "mean_atom_of_the_channel_faces": {"bonds_to_insulator_anions": 2.188, "bonds_to_insulator_cations": 0.25, "bonds_along_the_face": 0.0, "share_with_under_four_bonds": 0.0}, "largest_force_left_ev_angstrom": 0.082, "quench_ps": 13.8, "structure_from_learned_potential": {"lattice_angstrom": [[11.771, 0.0, 0.0], [0.0, 11.771, 0.0], [0.0, 0.0, 32.273]], "sites_fractional": [["Al", 0.9785, 0.0076, 0.4549], ["In", 0.2059, 0.194, 0.4467], ["Al", 0.0042, 0.4802, 0.4539], ["In", 0.2791, 0.767, 0.462], ["Al", 0.5063, 0.9738, 0.4537], ["In", 0.7812, 0.2947, 0.4542], ["Al", 0.4543, 0.5031, 0.4614], ["In", 0.769, 0.7819, 0.4588], ["As", 0.1179, 0.3669, 0.406], ["As", 0.3922, 0.116, 0.4137], ["As", 0.1136, 0.874, 0.4173], ["As", 0.384, 0.6357, 0.4088], ["As", 0.6024, 0.3879, 0.4157], ["As", 0.8828, 0.1405, 0.407], ["As", 0.6261, 0.8708, 0.4047], ["As", 0.8952, 0.6327, 0.4154], ["Al", 0.9998, 0.2517, 0.3612], ["In", 0.2475, 0.9942, 0.3664], ["Al", 0.0055, 0.7526, 0.3668], ["In", 0.2538, 0.5038, 0.3644], ["Al", 0.5044, 0.2541, 0.3674], ["In", 0.7545, 0.0072, 0.3629], ["Al", 0.503, 0.7495, 0.363], ["In", 0.7477, 0.506, 0.3686], ["As", 0.1142, 0.125, 0.3191], ["As", 0.3858, 0.375, 0.3191], ["As", 0.1142, 0.625, 0.3191], ["As", 0.3858, 0.875, 0.3191], ["As", 0.6142, 0.125, 0.3191], ["As", 0.8858, 0.375, 0.3191], ["As", 0.6142, 0.625, 0.3191], ["As", 0.8858, 0.875, 0.3191], ["Al", 0.0, 0.0, 0.2735], ["In", 0.25, 0.25, 0.2735], ["Al", 0.0, 0.5, 0.2735], ["In", 0.25, 0.75, 0.2735], ["Al", 0.5, 0.0, 0.2735], ["In", 0.75, 0.25, 0.2735], ["Al", 0.5, 0.5, 0.2735], ["In", 0.75, 0.75, 0.2735], ["As", 0.1142, 0.375, 0.228], ["As", 0.3858, 0.125, 0.228], ["As", 0.1142, 0.875, 0.228], ["As", 0.3858, 0.625, 0.228], ["As", 0.6142, 0.375, 0.228], ["As", 0.8858, 0.125, 0.228], ["As", 0.6142, 0.875, 0.228], ["As", 0.8858, 0.625, 0.228], ["Al", 0.0, 0.25, 0.1824], ["In", 0.25, 0.0, 0.1824], ["Al", 0.0, 0.75, 0.1824], ["In", 0.25, 0.5, 0.1824], ["Al", 0.5, 0.25, 0.1824], ["In", 0.75, 0.0, 0.1824], ["Al", 0.5, 0.75, 0.1824], ["In", 0.75, 0.5, 0.1824], ["As", 0.1142, 0.125, 0.1368], ["As", 0.3858, 0.375, 0.1368], ["As", 0.1142, 0.625, 0.1368], ["As", 0.3858, 0.875, 0.1368], ["As", 0.6142, 0.125, 0.1368], ["As", 0.8858, 0.375, 0.1368], ["As", 0.6142, 0.625, 0.1368], ["As", 0.8858, 0.875, 0.1368], ["Al", 0.002, 0.9998, 0.0885], ["In", 0.2506, 0.2499, 0.0877], ["Al", 0.0008, 0.5014, 0.0881], ["In", 0.2527, 0.7444, 0.0904], ["Al", 0.5068, 0.9963, 0.0919], ["In", 0.7601, 0.2433, 0.0908], ["Al", 0.4981, 0.4991, 0.0936], ["In", 0.7573, 0.7527, 0.0882], ["As", 0.1185, 0.3786, 0.0399], ["As", 0.4019, 0.1219, 0.0442], ["As", 0.1261, 0.8776, 0.0439], ["As", 0.387, 0.6125, 0.0458], ["As", 0.621, 0.3808, 0.0523], ["As", 0.8951, 0.1305, 0.0396], ["As", 0.6184, 0.8809, 0.043], ["As", 0.9015, 0.6359, 0.0406], ["Al", 0.9749, 0.2924, 0.9919], ["In", 0.303, 0.9619, 0.0015], ["Al", 0.0556, 0.7355, 0.9919], ["In", 0.2489, 0.5089, 0.991], ["Al", 0.5344, 0.2471, 0.0047], ["In", 0.7331, 0.0305, 0.9964], ["Al", 0.506, 0.737, 0.0017], ["In", 0.725, 0.5315, 0.0075], ["O", 0.9719, 0.1832, 0.6852], ["O", 0.8228, 0.182, 0.6219], ["O", 0.7365, 0.0192, 0.6582], ["O", 0.5942, 0.8232, 0.6453], ["Al", 0.5405, 0.1049, 0.8618], ["Al", 0.5087, 0.907, 0.6102], ["O", 0.212, 0.0763, 0.6551], ["Zr", 0.1766, 0.4207, 0.8731], ["Al", 0.011, 0.6584, 0.7135], ["O", 0.0765, 0.5129, 0.502], ["O", 0.4542, 0.2812, 0.5234], ["O", 0.2566, 0.1223, 0.9494], ["O", 0.6418, 0.1793, 0.9745], ["O", 0.7158, 0.453, 0.7432], ["Zr", 0.9885, 0.6876, 0.8865], ["Al", 0.0206, 0.5961, 0.8027], ["Zr", 0.2661, 0.1404, 0.8236], ["O", 0.4706, 0.3215, 0.9635], ["O", 0.4458, 0.1033, 0.82], ["O", 0.1371, 0.3281, 0.6447], ["Zr", 0.629, 0.2871, 0.9198], ["Al", 0.9256, 0.3441, 0.8159], ["Al", 0.8596, 0.4824, 0.7429], ["Zr", 0.6479, 0.5765, 0.5443], ["Al", 0.5758, 0.5238, 0.7585], ["Al", 0.3804, 0.483, 0.689], ["Al", 0.9515, 0.4894, 0.535], ["Al", 0.5452, 0.8399, 0.5159], ["Al", 0.871, 0.6801, 0.5743], ["O", 0.3035, 0.2653, 0.7886], ["Zr", 0.0168, 0.0009, 0.8445], ["Al", 0.9339, 0.9158, 0.9296], ["O", 0.2699, 0.4103, 0.7145], ["O", 0.0131, 0.2447, 0.9434], ["O", 0.2216, 0.9006, 0.9478], ["Al", 0.1806, 0.0201, 0.9208], ["O", 0.5183, 0.454, 0.7096], ["Al", 0.7329, 0.6929, 0.7225], ["O", 0.81, 0.3152, 0.9105], ["O", 0.7128, 0.2465, 0.6896], ["O", 0.2096, 0.9971, 0.8669], ["O", 0.8578, 0.9442, 0.4801], ["O", 0.8969, 0.4101, 0.4806], ["Zr", 0.6795, 0.4026, 0.6841], ["O", 0.203, 0.2603, 0.5055], ["O", 0.4462, 0.6034, 0.7771], ["Zr", 0.0777, 0.1433, 0.6331], ["O", 0.5341, 0.552, 0.5021], ["Zr", 0.7557, 0.0611, 0.5164], ["Al", 0.7553, 0.6772, 0.8191], ["O", 0.6615, 0.1939, 0.8673], ["Al", 0.8194, 0.1386, 0.6796], ["Zr", 0.9969, 0.1167, 0.749], ["O", 0.8782, 0.1749, 0.5155], ["O", 0.7141, 0.5675, 0.852], ["Al", 0.2217, 0.8423, 0.8484], ["O", 0.869, 0.6292, 0.7301], ["O", 0.1498, 0.7559, 0.8866], ["O", 0.1047, 0.8778, 0.8128], ["Zr", 0.4415, 0.7555, 0.8143], ["O", 0.7338, 0.6748, 0.5946], ["O", 0.7854, 0.9894, 0.5744], ["O", 0.2546, 0.6734, 0.5134], ["Zr", 0.084, 0.6805, 0.6254], ["Al", 0.6281, 0.6785, 0.633], ["O", 0.0798, 0.9565, 0.7291], ["O", 0.978, 0.7861, 0.9499], ["Zr", 0.3019, 0.7491, 0.9288], ["Al", 0.6439, 0.9255, 0.6834], ["O", 0.6579, 0.7403, 0.9039], ["O", 0.6896, 0.0852, 0.7987], ["O", 0.7202, 0.8433, 0.7213], ["Al", 0.596, 0.2694, 0.5285], ["O", 0.7772, 0.3426, 0.8274], ["O", 0.1725, 0.6616, 0.9695], ["O", 0.6601, 0.7416, 0.5092], ["O", 0.0841, 0.5703, 0.6753], ["O", 0.9085, 0.8601, 0.8785], ["O", 0.5287, 0.9999, 0.7056], ["O", 0.1558, 0.8352, 0.6437], ["O", 0.9079, 0.6727, 0.8265], ["Zr", 0.0833, 0.3852, 0.6963], ["Al", 0.9273, 0.9524, 0.594], ["O", 0.3497, 0.4449, 0.6353], ["Zr", 0.794, 0.3145, 0.5845], ["Zr", 0.0494, 0.1967, 0.5344], ["O", 0.9795, 0.9877, 0.6441], ["O", 0.9481, 0.8037, 0.5868], ["Al", 0.3234, 0.3376, 0.5201], ["O", 0.3617, 0.2275, 0.6195], ["Al", 0.3817, 0.5815, 0.617], ["O", 0.9497, 0.3543, 0.5602], ["O", 0.7318, 0.828, 0.822], ["O", 0.4118, 0.6193, 0.9337], ["O", 0.3957, 0.6308, 0.6714], ["O", 0.3829, 0.9199, 0.6395], ["O", 0.3746, 0.1709, 0.7137], ["O", 0.0867, 0.5614, 0.8503], ["Zr", 0.5757, 0.593, 0.9136], ["O", 0.9851, 0.7654, 0.6777], ["O", 0.2841, 0.7911, 0.8001], ["O", 0.2527, 0.6612, 0.6121], ["O", 0.5544, 0.4333, 0.8028], ["O", 0.6733, 0.6494, 0.7711], ["O", 0.4719, 0.1877, 0.9008], ["O", 0.5, 0.8367, 0.5651], ["O", 0.9921, 0.5867, 0.5822], ["Al", 0.1916, 0.8857, 0.7643], ["O", 0.2649, 0.4312, 0.5592], ["O", 0.8797, 0.4041, 0.9859], ["O", 0.8382, 0.0588, 0.7276], ["O", 0.262, 0.8243, 0.7201], ["O", 0.3592, 0.8099, 0.8728], ["Al", 0.8423, 0.446, 0.9356], ["O", 0.017, 0.0636, 0.573], ["O", 0.5702, 0.4175, 0.8844], ["O", 0.4298, 0.8614, 0.4782], ["O", 0.6737, 0.6201, 0.6801], ["O", 0.8886, 0.1329, 0.8621], ["O", 0.6757, 0.3964, 0.542], ["Zr", 0.336, 0.2566, 0.9287], ["Al", 0.2783, 0.2707, 0.7365], ["Zr", 0.4502, 0.03, 0.7614], ["O", 0.6641, 0.1941, 0.4876], ["O", 0.0326, 0.0188, 0.9142], ["O", 0.0976, 0.1158, 0.8068], ["Al", 0.224, 0.5329, 0.5171], ["O", 0.6714, 0.183, 0.566], ["O", 0.9531, 0.4651, 0.7854], ["Al", 0.7746, 0.1852, 0.8274], ["Al", 0.0541, 0.8996, 0.6788], ["O", 0.2858, 0.0094, 0.7738], ["Zr", 0.3865, 0.1018, 0.6555], ["O", 0.5117, 0.8857, 0.7833], ["O", 0.9009, 0.223, 0.7855], ["Zr", 0.3087, 0.7869, 0.6662], ["O", 0.5263, 0.6024, 0.5991], ["O", 0.7354, 0.4214, 0.6254], ["O", 0.2422, 0.4148, 0.9319], ["O", 0.3068, 0.4649, 0.8414], ["O", 0.584, 0.9724, 0.878], ["O", 0.9155, 0.4132, 0.7007], ["Al", 0.9377, 0.2401, 0.8975], ["O", 0.1548, 0.2284, 0.5822], ["O", 0.9256, 0.5564, 0.916], ["O", 0.9145, 0.9856, 0.7948], ["O", 0.5493, 0.0487, 0.6161], ["O", 0.6041, 0.9739, 0.4968], ["Zr", 0.7633, 0.9551, 0.7732], ["O", 0.6052, 0.6484, 0.9788], ["O", 0.0135, 0.3328, 0.8601], ["O", 0.0831, 0.6519, 0.7594], ["O", 0.0777, 0.0956, 0.4797], ["Zr", 0.7161, 0.881, 0.8851], ["Al", 0.2588, 0.3357, 0.6085], ["Al", 0.6988, 0.0818, 0.6094], ["O", 0.6948, 0.4744, 0.9441], ["O", 0.7938, 0.9577, 0.9402], ["Al", 0.4364, 0.512, 0.8235], ["O", 0.4053, 0.8223, 0.9765], ["O", 0.831, 0.5873, 0.5317], ["O", 0.1264, 0.2505, 0.7337], ["Al", 0.6636, 0.4329, 0.8404], ["O", 0.4898, 0.6244, 0.8547], ["O", 0.3233, 0.4528, 0.4826], ["O", 0.2439, 0.2515, 0.8738]]}, "structure_after_r2scan": {"lattice_angstrom": [[11.771, 0.0, 0.0], [0.0, 11.771, 0.0], [0.0, 0.0, 32.273]], "sites_fractional": [["Al", 0.9708, 0.0004, 0.4559], ["In", 0.196, 0.1883, 0.4482], ["Al", 0.9982, 0.4744, 0.456], ["In", 0.2707, 0.7606, 0.4632], ["Al", 0.4991, 0.967, 0.455], ["In", 0.7734, 0.2882, 0.4563], ["Al", 0.4448, 0.497, 0.4624], ["In", 0.7613, 0.7735, 0.4599], ["As", 0.1136, 0.3635, 0.4075], ["As", 0.3869, 0.1149, 0.416], ["As", 0.1094, 0.8702, 0.4179], ["As", 0.3795, 0.6322, 0.4097], ["As", 0.5979, 0.3838, 0.4168], ["As", 0.8788, 0.1376, 0.4085], ["As", 0.6222, 0.8679, 0.4058], ["As", 0.8919, 0.6286, 0.4167], ["Al", 0.9965, 0.2488, 0.3619], ["In", 0.2463, 0.9927, 0.367], ["Al", 0.0021, 0.7495, 0.3669], ["In", 0.2504, 0.5, 0.3648], ["Al", 0.5012, 0.2509, 0.3676], ["In", 0.7514, 0.0042, 0.3635], ["Al", 0.4999, 0.7466, 0.3635], ["In", 0.7445, 0.5023, 0.369], ["As", 0.1142, 0.125, 0.3191], ["As", 0.3858, 0.375, 0.3191], ["As", 0.1142, 0.625, 0.3191], ["As", 0.3858, 0.875, 0.3191], ["As", 0.6142, 0.125, 0.3191], ["As", 0.8858, 0.375, 0.3191], ["As", 0.6142, 0.625, 0.3191], ["As", 0.8858, 0.875, 0.3191], ["Al", 0.0, 0.0, 0.2735], ["In", 0.25, 0.25, 0.2735], ["Al", 0.0, 0.5, 0.2735], ["In", 0.25, 0.75, 0.2735], ["Al", 0.5, 0.0, 0.2735], ["In", 0.75, 0.25, 0.2735], ["Al", 0.5, 0.5, 0.2735], ["In", 0.75, 0.75, 0.2735], ["As", 0.1142, 0.375, 0.228], ["As", 0.3858, 0.125, 0.228], ["As", 0.1142, 0.875, 0.228], ["As", 0.3858, 0.625, 0.228], ["As", 0.6142, 0.375, 0.228], ["As", 0.8858, 0.125, 0.228], ["As", 0.6142, 0.875, 0.228], ["As", 0.8858, 0.625, 0.228], ["Al", 0.0, 0.25, 0.1824], ["In", 0.25, 0.0, 0.1824], ["Al", 0.0, 0.75, 0.1824], ["In", 0.25, 0.5, 0.1824], ["Al", 0.5, 0.25, 0.1824], ["In", 0.75, 0.0, 0.1824], ["Al", 0.5, 0.75, 0.1824], ["In", 0.75, 0.5, 0.1824], ["As", 0.1142, 0.125, 0.1368], ["As", 0.3858, 0.375, 0.1368], ["As", 0.1142, 0.625, 0.1368], ["As", 0.3858, 0.875, 0.1368], ["As", 0.6142, 0.125, 0.1368], ["As", 0.8858, 0.375, 0.1368], ["As", 0.6142, 0.625, 0.1368], ["As", 0.8858, 0.875, 0.1368], ["Al", 0.001, 0.9997, 0.0886], ["In", 0.2472, 0.2524, 0.0878], ["Al", 0.0026, 0.4993, 0.0874], ["In", 0.2497, 0.7468, 0.0909], ["Al", 0.5052, 0.9967, 0.092], ["In", 0.7591, 0.2437, 0.0908], ["Al", 0.4974, 0.4994, 0.0937], ["In", 0.7562, 0.7526, 0.0888], ["As", 0.1221, 0.3812, 0.0377], ["As", 0.3953, 0.1197, 0.0456], ["As", 0.1204, 0.8752, 0.0436], ["As", 0.3846, 0.6147, 0.0473], ["As", 0.6161, 0.3775, 0.0523], ["As", 0.8936, 0.1298, 0.0393], ["As", 0.6153, 0.879, 0.0434], ["As", 0.8969, 0.6336, 0.0411], ["Al", 0.972, 0.2914, 0.9923], ["In", 0.2961, 0.9612, 0.0014], ["Al", 0.049, 0.7294, 0.9927], ["In", 0.2642, 0.5116, 0.9879], ["Al", 0.5243, 0.2442, 0.006], ["In", 0.7274, 0.0299, 0.9977], ["Al", 0.5006, 0.7372, 0.0026], ["In", 0.7204, 0.5286, 0.0083], ["O", 0.9569, 0.1783, 0.6866], ["O", 0.8074, 0.1711, 0.6236], ["O", 0.7196, 0.0093, 0.66], ["O", 0.5755, 0.8123, 0.6467], ["Al", 0.5272, 0.1003, 0.8618], ["Al", 0.4925, 0.8958, 0.6102], ["O", 0.1953, 0.065, 0.6578], ["Zr", 0.1627, 0.4107, 0.8743], ["Al", 0.9942, 0.6499, 0.7155], ["O", 0.068, 0.5062, 0.5048], ["O", 0.4424, 0.2697, 0.5254], ["O", 0.2462, 0.1113, 0.9514], ["O", 0.6314, 0.1761, 0.9756], ["O", 0.6989, 0.4445, 0.746], ["Zr", 0.9772, 0.6795, 0.8875], ["Al", 0.0072, 0.5883, 0.8037], ["Zr", 0.2494, 0.1323, 0.8252], ["O", 0.4572, 0.3162, 0.9649], ["O", 0.431, 0.0983, 0.8204], ["O", 0.1216, 0.3162, 0.6466], ["Zr", 0.6171, 0.2797, 0.9209], ["Al", 0.913, 0.3367, 0.8162], ["Al", 0.8415, 0.4757, 0.7446], ["Zr", 0.6362, 0.5659, 0.5457], ["Al", 0.5598, 0.5139, 0.76], ["Al", 0.3644, 0.4709, 0.6913], ["Al", 0.9405, 0.4784, 0.5364], ["Al", 0.5364, 0.8291, 0.5164], ["Al", 0.8566, 0.6696, 0.5761], ["O", 0.2822, 0.2581, 0.7903], ["Zr", 0.0016, 0.9909, 0.846], ["Al", 0.9208, 0.9061, 0.931], ["O", 0.2507, 0.3996, 0.7157], ["O", 0.005, 0.242, 0.9432], ["O", 0.2099, 0.8924, 0.9493], ["Al", 0.1677, 0.0113, 0.9221], ["O", 0.5031, 0.4433, 0.7119], ["Al", 0.7151, 0.6854, 0.7239], ["O", 0.7975, 0.3062, 0.9123], ["O", 0.6967, 0.2343, 0.6921], ["O", 0.1962, 0.9884, 0.8684], ["O", 0.8503, 0.9381, 0.4816], ["O", 0.8923, 0.4024, 0.4831], ["Zr", 0.6698, 0.3908, 0.686], ["O", 0.1909, 0.254, 0.5073], ["O", 0.4312, 0.5946, 0.7795], ["Zr", 0.0636, 0.133, 0.6342], ["O", 0.5208, 0.5439, 0.5045], ["Zr", 0.7464, 0.0518, 0.5174], ["Al", 0.7405, 0.67, 0.8202], ["O", 0.6478, 0.1898, 0.8673], ["Al", 0.8045, 0.1285, 0.6806], ["Zr", 0.9822, 0.1065, 0.7507], ["O", 0.867, 0.1696, 0.5196], ["O", 0.6978, 0.5627, 0.8539], ["Al", 0.2086, 0.8338, 0.8495], ["O", 0.8522, 0.6226, 0.7325], ["O", 0.1385, 0.7478, 0.888], ["O", 0.0903, 0.8691, 0.8145], ["Zr", 0.4275, 0.7466, 0.8157], ["O", 0.7193, 0.6634, 0.5965], ["O", 0.7733, 0.9794, 0.5759], ["O", 0.2471, 0.6662, 0.5147], ["Zr", 0.0673, 0.6688, 0.6278], ["Al", 0.6119, 0.6677, 0.6344], ["O", 0.0648, 0.9465, 0.7308], ["O", 0.9681, 0.777, 0.9508], ["Zr", 0.2915, 0.7455, 0.9302], ["Al", 0.6246, 0.9161, 0.6841], ["O", 0.6392, 0.736, 0.9051], ["O", 0.6768, 0.0776, 0.7998], ["O", 0.701, 0.8356, 0.7228], ["Al", 0.5846, 0.2581, 0.5294], ["O", 0.7658, 0.3382, 0.829], ["O", 0.1668, 0.6576, 0.9706], ["O", 0.652, 0.731, 0.5101], ["O", 0.0618, 0.5567, 0.6781], ["O", 0.8942, 0.8505, 0.88], ["O", 0.5088, 0.9909, 0.7061], ["O", 0.141, 0.8238, 0.6457], ["O", 0.893, 0.6626, 0.8277], ["Zr", 0.0572, 0.3703, 0.6971], ["Al", 0.9144, 0.9425, 0.5955], ["O", 0.3352, 0.4323, 0.6377], ["Zr", 0.7819, 0.3024, 0.585], ["Zr", 0.0391, 0.1878, 0.5359], ["O", 0.9638, 0.9788, 0.6462], ["O", 0.9335, 0.7932, 0.5891], ["Al", 0.3131, 0.3295, 0.5216], ["O", 0.3483, 0.2159, 0.6228], ["Al", 0.3661, 0.5683, 0.6189], ["O", 0.9393, 0.3462, 0.5635], ["O", 0.7167, 0.82, 0.8234], ["O", 0.3939, 0.6056, 0.9386], ["O", 0.3791, 0.6186, 0.6736], ["O", 0.3656, 0.909, 0.6389], ["O", 0.3545, 0.1589, 0.7163], ["O", 0.0736, 0.5535, 0.8511], ["Zr", 0.5624, 0.5858, 0.9159], ["O", 0.9706, 0.7561, 0.6797], ["O", 0.2698, 0.781, 0.8014], ["O", 0.236, 0.6482, 0.615], ["O", 0.5401, 0.4259, 0.8053], ["O", 0.6564, 0.6418, 0.7728], ["O", 0.4599, 0.181, 0.9017], ["O", 0.4896, 0.8234, 0.5655], ["O", 0.9778, 0.5768, 0.5846], ["Al", 0.177, 0.875, 0.7657], ["O", 0.2554, 0.4225, 0.5613], ["O", 0.8726, 0.3996, 0.9869], ["O", 0.8255, 0.0493, 0.7287], ["O", 0.251, 0.8192, 0.7211], ["O", 0.3471, 0.8037, 0.8738], ["Al", 0.8319, 0.4382, 0.9366], ["O", 0.0052, 0.0536, 0.5752], ["O", 0.5583, 0.4112, 0.8866], ["O", 0.4226, 0.8537, 0.4788], ["O", 0.6587, 0.6113, 0.6818], ["O", 0.8744, 0.125, 0.8636], ["O", 0.6646, 0.3851, 0.543], ["Zr", 0.3236, 0.2478, 0.9301], ["Al", 0.2588, 0.2617, 0.738], ["Zr", 0.4318, 0.0222, 0.7624], ["O", 0.656, 0.1848, 0.4888], ["O", 0.0193, 0.0094, 0.9156], ["O", 0.0813, 0.1071, 0.8087], ["Al", 0.216, 0.5257, 0.5188], ["O", 0.6578, 0.1718, 0.5673], ["O", 0.9423, 0.4563, 0.785], ["Al", 0.7619, 0.1789, 0.8281], ["Al", 0.0402, 0.8901, 0.6802], ["O", 0.2687, 0.9994, 0.7766], ["Zr", 0.3707, 0.0883, 0.6579], ["O", 0.4945, 0.8785, 0.7846], ["O", 0.885, 0.214, 0.7869], ["Zr", 0.2946, 0.776, 0.6672], ["O", 0.5106, 0.5908, 0.6014], ["O", 0.7217, 0.4061, 0.6268], ["O", 0.2327, 0.4061, 0.932], ["O", 0.293, 0.4542, 0.8431], ["O", 0.5713, 0.9686, 0.8787], ["O", 0.8874, 0.4038, 0.7013], ["Al", 0.9254, 0.2331, 0.8983], ["O", 0.1446, 0.2171, 0.5843], ["O", 0.9156, 0.5483, 0.9169], ["O", 0.8986, 0.9752, 0.7968], ["O", 0.5353, 0.0361, 0.6172], ["O", 0.5953, 0.9648, 0.4988], ["Zr", 0.7479, 0.9466, 0.7744], ["O", 0.5953, 0.6434, 0.9795], ["O", 0.9998, 0.3246, 0.8605], ["O", 0.0682, 0.6494, 0.761], ["O", 0.0684, 0.0875, 0.4821], ["Zr", 0.7015, 0.8752, 0.8864], ["Al", 0.2458, 0.3242, 0.6106], ["Al", 0.6845, 0.0706, 0.6104], ["O", 0.6856, 0.4703, 0.9453], ["O", 0.7812, 0.95, 0.9415], ["Al", 0.4219, 0.5037, 0.8258], ["O", 0.3993, 0.8204, 0.9764], ["O", 0.8184, 0.5753, 0.534], ["O", 0.1068, 0.2421, 0.7363], ["Al", 0.6506, 0.4267, 0.8422], ["O", 0.4715, 0.616, 0.8578], ["O", 0.3145, 0.445, 0.4844], ["O", 0.229, 0.2406, 0.8759]]}, "definitions": "The barrier for holes is the channel's valence edge less the insulator's, and that for electrons is the insulator's conduction edge less the channel's. By our own rule, the glass's valence edge passes over one filled level for every 20 anions, which in oxides usually puts it 0.2 to 0.7 eV under the highest, and with nitrogen can put it further. Its conduction edge passes over up to as many empty levels that are spread over fewer than ten atoms.", "run_times": ["r²SCAN and HSE06 on the channel's crystal in our DFT code (8 atoms): 322 s on 16 vCPUs (Intel Xeon).", "melt, quench and vibrations of the glass with PET-MAD, 6 runs (108 atoms): 985 to 3,198 s each on 4 vCPUs (AMD EPYC, Intel Xeon).", "r²SCAN relaxation of the glass in our DFT code, 6 runs (108 atoms): 69 to 282 s each on 16 vCPUs (AMD EPYC, Intel Xeon).", "levels of the glass in our DFT code, once with HSE06 and twice with dielectric-dependent PBE0, 6 runs (108 atoms): 236 to 320 s each on 16 vCPUs (AMD EPYC).", "melt and quench of the insulator on the channel with PET-MAD, 10 runs (254 atoms): 1,048 to 1,678 s each on 16 vCPUs (AMD EPYC).", "r²SCAN relaxation of the stack in our DFT code, 10 runs (254 atoms): 205 to 710 s each on 16 vCPUs (AMD EPYC, Intel Xeon)."]}